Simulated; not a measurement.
{"formula": "Sr2PaN3", "space_group": "Fddd", "property": "orbital make-up of the electronic states", "method": {"name": "r²SCAN, with Löwdin's projections of the states", "program": "our DFT code", "known_error": "In our tests on 61 crystals, our DFT code and VASP agreed within 0.05 eV on a centre and 1 point on a share nine times in ten, but another choice of orbitals often changes a share by 10 to 60% of itself, and typically moves a centre by 0.1 eV, or by 0.3 for an early metal's d and 0.7 for a metal's p."}, "notes": ["Our DFT code projects the states on free atoms' orbitals, made orthogonal by Löwdin's method, and our own script averages over energy, so counts and shares are approximate.", "A shell's centre is the mean energy of the middle 80% of its filled states, over all its element's atoms, and its marks are the means around their 10% and 90% points. Its count includes its share of the bonds, so a formally empty shell has one too.", "What a shell has below the lowest energy that is counted, as in the 2s bands of N, O and F, is left out, so its count can be short.", "Energies are from the valence-band top, and states are counted down to −12 eV. A shell may have gaps between its marks, so its centre is a mean and needn't be a level. Weight in a distant band can pull a mark far out, and the centre too.", "In reality the 5f states of Pa are much changed by spin–orbit coupling and by correlation, which are left out, so their figures are only a rough guide.", "The shares of the highest filled and the lowest empty state are means over any states that are degenerate with them. Those within 0.3 eV can differ, since a flatter band nearby can outweigh that state.", "The rest of the states lies in shells that aren't named, such as most elements' outer s, or in no orbital, as between the atoms. Most metals' empty p shells aren't projected on, so their neighbours' counts and shares take in part of that weight.", "The empty d shell of Sr is projected on for the shares, and not for the counts.", "The d shells of Sr and Pa are wide enough to take in part of the neighbours' states, so their weight in the filled states can be too high.", "The remaining notes are on the crystal's structure and ground state.", "Few compounds of Pa have been made, so a missing competing phase is likelier than usual.", "The gap in r²SCAN is typically 20 to 30% too narrow, by our tests.", "With spin–orbit coupling a gap in r²SCAN is usually too narrow, so it needn't be nearer the real one than the gap without."], "structure": {"origin_choice": 2, "cell": {"a": 7.342, "b": 10.366, "c": 21.828}, "sites": [["Sr", "16g", 0.125, 0.125, 0.0428], ["Sr", "16g", 0.125, 0.125, 0.3742], ["Pa", "16g", 0.125, 0.125, 0.5414], ["N", "16e", 0.4223, 0.125, 0.125], ["N", "32h", 0.1043, 0.352, 0.7181]], "relaxed_in": "r²SCAN", "starting_structure": "a calculated one from the Alexandria database"}, "values": {"filled_shells": {"Pa 6d": {"electrons_per_atom": 2.2, "centre_eV": -2.1, "lower_mark_eV": -6.6, "upper_mark_eV": -0.9}, "Pa 5f": {"electrons_per_atom": 1.6, "centre_eV": -0.97, "lower_mark_eV": -4.1, "upper_mark_eV": -0.3}, "N 2p": {"electrons_per_atom": 4.2, "centre_eV": -1.29, "lower_mark_eV": -2.5, "upper_mark_eV": -0.3}}, "shares_within_0.3_eV_of_the_valence_band_top_percent": {"N 2p": 73, "Pa 5f": 9, "Sr 4d": 8, "Pa 6d": 2, "the rest": 8}, "shares_within_0.3_eV_of_the_conduction_band_bottom_percent": {"Sr 4d": 66, "Pa 6d": 15, "Pa 5f": 12, "N 2p": 3, "the rest": 4}, "shares_of_the_highest_filled_state_percent": {"N 2p": 84, "Pa 5f": 3, "Pa 6d": 1, "Sr 4d": 1, "the rest": 12}, "shares_of_the_lowest_empty_state_percent": {"Sr 4d": 69, "Pa 6d": 20, "Pa 5f": 4, "N 2p": 2, "the rest": 5}}, "ground_state": {"method": "r²SCAN", "program": "our DFT code", "energy_above_hull_meV_per_atom": 0, "magnetic_order": "none"}, "run_times": {"this_property": ["Our DFT code, r²SCAN single point with density of states, 2 runs (24 atoms, 5×5×5 k-mesh, 10×10×10 k-mesh for the density of states): 1.8 to 2.3 min each on 16 vCPUs (Intel Xeon).", "Of these, the runs added for the analysis of the shells (methods run: r²SCAN) used 28 vCPU-minutes.", "Of these, the runs added for the analysis of the band edges (methods run: r²SCAN) used 37 vCPU-minutes.", "A calculation may also rest on runs that weren't added for it."]}}